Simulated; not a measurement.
{"formula": "Bi2Ti4O11", "space_group": "C2/c", "property": "effective masses", "method": {"name": "r²SCAN without spin–orbit coupling or phonons, as the bare bands' conductivity masses, averaged over each edge's carriers at 300 K", "program": "The DFT code and BoltzTraP2 26.3.1", "known_error": "In our tests against HSE06 with spin–orbit coupling, r²SCAN's mean masses were 8% off for the electrons of 12 semiconductors and 13% off for the holes of nine, which were mostly too light."}, "notes": ["A carrier's mass is the harmonic mean over directions.", "The distance to the next band is the least at one k-point, among the states within 0.1 eV of the edge.", "Coordinates of k are in the reciprocal axes of the conventional cell."], "structure": {"cell": {"a": 14.673, "b": 3.805, "c": 15, "beta": 93.01}, "sites": [["Bi", "8f", 0.1788, 0.1717, 0.3197], ["Ti", "8f", 0.0522, 0.2508, 0.6403], ["Ti", "8f", 0.1464, 0.26, 0.0171], ["O", "4e", 0, 0.7718, 0.25], ["O", "8f", 0.054, 0.2496, 0.9254], ["O", "8f", 0.0786, 0.2519, 0.1285], ["O", "8f", 0.1376, 0.2469, 0.5345], ["O", "8f", 0.1839, 0.259, 0.7228], ["O", "8f", 0.2308, 0.2335, 0.9171]], "relaxed_in": "r²SCAN", "starting_structure": "a measured one from the Crystallography Open Database"}, "values": {"electron_mass_mₑ": 1.6, "electron_masses_by_direction_mₑ": {"along b": 0.71, "at 2° from [101]": 2.7, "at 3° from [10−1]": 9.4}, "electron_density_of_states_mass_mₑ": 2.3, "effective_density_of_conduction_states_at_300_K_per_cm3": 9e+19, "conduction_bottom_at": "Γ", "distance_to_the_next_conduction_band_eV": 0.0, "hole_mass_mₑ": 2.0, "hole_masses_by_direction_mₑ": {"along b": 1.0, "along [101]": 2.1, "at 3° from [10−1]": 36}, "hole_density_of_states_mass_mₑ": 4.6, "effective_density_of_valence_states_at_300_K_per_cm3": 2.5e+20, "valence_top_at": "zone-boundary point k = (0.5, 0.5, −0.5)", "distance_to_the_next_valence_band_eV": 0.0}, "ground_state": {"method": "r²SCAN", "program": "dft", "energy_above_hull_meV_per_atom": 0, "magnetic_order": "none"}, "notes_on_the_results": {"notes": ["The remaining notes are on the crystal's structure and ground state.", "Without spin–orbit coupling, a wide gap in r²SCAN of an oxide of Bi is typically within about 10% of the measured edge of absorption."]}, "run_times": {"this_property": ["r²SCAN single point with band energies, 6 runs (34 atoms, 24 k-points): from 16 s (bands at 52 k-points) to 57 s (bands at 264 k-points) on 16 vCPUs (AMD EPYC), summing to 3.9 min.", "BoltzTraP2, band interpolation and Boltzmann transport (34 atoms, 11 bands, 562 irreducible k-points): 25 s on 4 vCPUs (Intel Xeon).", "Together these used 64 vCPU-minutes."]}}